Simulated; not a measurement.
{"formula": "Sr4Mg3Al", "space_group": "P4/mmm", "property": "optical response and colour of a metal", "method": {"name": "r²SCAN", "program": "dft", "known_error": "In our tests on 21 metals, its reflectance near 633 nm missed the measured one by 4 percentage points in the median, but by 19 to 28 in copper, TiN and AuAl₂, and in an earlier test by 38 in VN."}, "notes": ["The spectrum is that of independent particles, without local fields or spin–orbit coupling. The free electrons' damping isn't calculated, but taken as 0.1 eV. The transitions between bands are smeared by 0.1 eV, and their lifetimes, which would smooth peaks and dips, are left out.", "A reflectance is a flat surface's at normal incidence, and the colour is that of its mirror reflection in daylight. They and ε are means over polarisations. The film is free-standing and has that mean ε, and the sunlight is AM1.5G. The sphere is far smaller than the wavelength, and a value for a range is a mean over photon energy. The dip is the lowest clear local minimum from 390 to 750 nm, and its place is only rough.", "The lowest plasmon is taken as the first energy at which ε₁ rises through zero with an ε₂ under 2, or under 5 if that zero is sharp. The strongest peak of energy loss can lie far higher. Over 8 eV ε₁ often grazes zero, so the plasmon can be many eV wide, and another zero could have counted. Its energy hasn't been tested against measurement."], "values": {"unscreened_plasma_energy_of_free_electrons_eV": 3.96, "least_unscreened_plasma_energy_over_polarisations_eV": 3.59, "polarisation_of_plasmon_and_onset": "across c", "lowest_plasmon_eV": 9.54, "interband_onset_eV": null, "reflectance_percent": {"450 nm": 58, "550 nm": 63, "633 nm": 55, "650 nm": 54}, "permittivity_at_633_nm": {"ε1": -4.7, "ε2": 12}, "dip_in_reflectance": {"wavelength_nm": 670, "reflectance_percent": 54}, "interband_ε2": {"0.5 eV": 66, "0.75 eV": 26, "1 eV": 14, "1.25 eV": 14, "1.5 eV": 11, "2 eV": 12, "3 eV": 5.1, "5 eV": 2.0}, "plasmonic_quality_−ε1/ε2_at_633_nm": 0.38, "colour_CIELAB": {"L*": 82, "a*": -5, "b*": 2, "C*": 5}, "sunlight_absorbed_by_an_opaque_piece_percent": 35, "daylight_through_a_10_nm_film_percent": 37, "width_of_hyperbolic_range_eV": 0.0, "absorption_of_a_small_sphere_in_water_um2_per_um3": {"400 to 700 nm": 34, "700 to 1350 nm": 8.8}, "mean_interband_ε2_from_800_to_2500_nm": 21}, "structure": {"cell": {"a": 4.086, "c": 16.888}, "sites": [["Sr", "2g", 0, 0, 0.1294], ["Sr", "2g", 0, 0, 0.3877], ["Mg", "1c", 0.5, 0.5, 0], ["Mg", "2h", 0.5, 0.5, 0.258], ["Al", "1d", 0.5, 0.5, 0.5]], "relaxed_in": "r²SCAN", "starting_structure": "a calculated one from the Alexandria database"}, "ground_state": {"method": "r²SCAN", "program": "dft", "energy_above_hull_meV_per_atom": 62, "magnetic_order": "none"}, "notes_on_the_results": {"notes": ["The free electrons' plasma energy is 3.96 eV (4.1 across c and 3.6 along c). The plasmon is given for light polarised across c, where the crystal conducts best. With the transitions between bands, the lowest plasmon lies at 9.54 eV, where that polarisation's ε₁ rises through zero and ε₂, with the free electrons' part, is 0.22.", "For light polarised across c, the ε₂ of the transitions between bands is already over 1 at 0.3 eV, the lowest energy that is looked at, so no onset is given. A clear window, in which it stays under 1 just above the plasmon, is looked for only where the plasmon lies under 5 eV.", "Between 0.5 and 5 eV, a small sphere of it in water absorbs with its most prominent peak at 4.73 eV, where its cross-section for each volume is 175 μm² per μm³ and ε is −2.5 + 1.9i for the polarisation that absorbs most. The sphere's plasmon needs ε₁ near −3.5 and a small ε₂."]}, "run_times": {"this_property": ["r²SCAN single point with independent-particle optics (8 atoms, 256 k-points, 128-point k-mesh for the optics, 135 bands, k·p interpolation between the k-points): 53 s on 4 vCPUs (AMD EPYC)."]}}